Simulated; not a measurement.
{"film": "Mo", "face": "Mo(110)", "precursor": "Mo(CH2CHCH2)Cp(CO)2", "co_reactants": ["O3", "H2"], "abbreviations": {"CpH": "cyclopentadiene, C5H6", "Cp": "cyclopentadienyl, C5H5"}, "about": "A calculated cycle of thermal atomic layer deposition (ALD), in growth on one face of the film itself, so it says nothing of nucleation on another material. Its values are calculated, and use a measurement only where they say so. The precursor and the process may never have been tried, and volatility wasn't calculated. * marks an adsorbed species, (g) a gas and (s) a solid. Formulas show which atoms are joined, and no multiple bonds.", "caveat": "In rev-vdW-DF2's tests of this slab with Cl, CO and an adatom, a finer k-mesh than the energies' moved an energy of adsorption by up to 0.03 eV (1.5%), a wider cell (where the site was the same) by 0.02 eV (0.8%), and more held layers by 0.02 eV (0.9%), where the percentages are of those energies' mean size. ", "series": ["Thermal ALD on Mo(110) with O3 and then H2, in which the metal's precursor changes", "Thermal ALD on Mo(110) from Mo(CH2CHCH2)Cp(CO)2, in which the co-reactant changes", "Thermal ALD from Mo(CH2CHCH2)Cp(CO)2 and O3 and then H2, in which the film or its face changes"], "conditions": "Mo(CH2CHCH2)Cp(CO)2 at 10 Pa for 2 s, then O3 at 100 Pa for 10 s, then H2 at 100 Pa for 10 s, each followed by 5 s in vacuum.", "method": {"slab": "The slab was cut from the crystal at rev-vdW-DF2's lattice (a = 3.149 Å), and is 6.7 Å thick, with its lowest 50% of atoms held.", "dft": "Plane-wave PAW DFT in our DFT code. Each adsorbed fragment and each step was calculated alone on a slab about 11 to 14 Å wide. Learned potentials proposed poses and paths, and rev-vdW-DF2 gave the structures and the adsorbates' harmonic vibrations. r²SCAN+rVV10, optB88-vdW and RPBE are single points on those. optB88-vdW is close kin to rev-vdW-DF2, so their agreement shows little. RPBE has no dispersion, and can leave a molecule unbound on those structures, which acts as a false barrier to its landing, so its kinetics means little for bulky precursors.", "network": "The steps were listed by rule: the loss of each ligand, the scissions of small fragments, chosen transfers of H and of ligands, and the ways to volatile products. A step outside that list may be faster. A metal complex or silane that any of our cycles doses is taken only in the pose in which it lands, even where a step makes it on the face. Some have a form that is lower by 0.2 to about 2 eV, so such a step can be far too slow. A larger ligand breaks down only by the one or two routes that a rough search with the learned potential PET-MAD found easiest, and takes H in one order. That choice matters: for one Ru precursor, adding other cycles' carbon fragments cut the growth 7 to 600 times, and the precursor's own deposition thousands of times.", "rates": "Harmonic transition-state theory, on the adsorbates' own modes less a saddle's lowest, with those under 50 cm⁻¹ raised to that, and ideal gases with their full entropy. There's no tunnelling, and equivalent paths count once. Diffusion and a molecule's landing in its adsorbed state are assumed to have no barrier. An atom joins or leaves a solid, with no barrier, as a bare adatom. On a flat face a lone one usually lies well above the solid, so the last ligand may leave more easily at a real step or island. A metal atom can also do so with one of the face's O, as at a kink, and in a further run with one halogen. Either can give etching, which may or may not be real. Where DFT's layers of a compound film's own elements, or of Al or Zn, gather into islands, atoms also pass straight between those and the solids, which can speed etching as well as growth, though a step's values are a lone adatom's. Other atoms first have to leave theirs.", "simulation": "Our own mean-field rate equations, with 15 sites a nm² and nothing fitted to measurements, ran from the clean face for up to 100 cycles. Residues can go on building up for thousands, so even a growth that isn't marked as still changing may later fall, or stop. By-products never return, one with a metal, Si or B but no C or H leaves no faster than its vapour pressure in that functional allows (where it isn't also a reactant, and the calculated solids and 100 Pa of O2 can make it up; RPBE's is often many powers of ten above the others', and can give false etching), and the face keeps its structure. In a cycle, residues stay on top and block the face, and a solid that their chemical potentials favour is only noted. The precursor was also run by itself, on the steps that all its cycles on this face share, and once more with its metal's carbides, nitrides, oxides and phosphides free to grow and one atomic layer of the film within reach. Any carbon of its own can also become graphite, with no barrier, in a third such run, and in no other. In those three its own O, and its N except on a nitride, are crowded as its other fragments are. No other solid has a surface of its own, so the model can miss the growth of an oxide that ends a real window. The cycles ended sooner only where they repeated exactly, or were very slow to integrate. Any others are marked as still changing if their deposit varied by over 5% plus 0.005 atoms a nm² in the last 30, unless they swing. A swing's mean can depend on the time steps. Bare foreign adatoms that are under 1e-20 a site name no solid, unless the face also holds islands of them, or bare carbon chains.", "crowding": "A fragment's binding weakens as in DFT's layers of it, or of one with the same two or more atoms other than H, and steeply beyond the densest, which a small cell can make too sharp for a large ligand. Any other, and NH3, is raised by the layer's spreading pressure times its van der Waals footprint, and if it's volatile by at most its binding. Any attraction in DFT's layers is left out, unless single atoms gather into islands. A gas with a calculated vapour pressure counts as volatile above 1e-4 Pa, a sharp switch that can itself start or stop the growth. Only this cycle's own layers lend their curves, so another cycle on this face may crowd the same fragment differently. A molecule that may lie on top of the layer takes almost no room, so one that evaporates slowly can pile up past a layer. A metal complex's saddle is raised as its reactants are, and any other by the mean of its two sides. There are no hydrogen bonds between unlike species, so NH3 and H2O are hindered too much. In 5678 of our rev-vdW-DF2 calculations of a fragment or a saddle in a layer of another, made after this rule was chosen, the mean rise was 0.52 eV, and 0.80 eV by this rule, whose mean error was 0.50 eV (77% of the rises' mean size). 40% of those layers were of O, CO, Cl or F, and 75% on pure metals. A full layer can jam, since a step's products need their whole size in it, which can give a false lack of growth. Growth can be very sensitive to those sizes: making one residue 7% smaller cut one cycle's a hundredfold, and giving fragments that differ only in H their own sizes, in place of one, moved some onsets by over 200 K, in several functionals alike. The model also assumes that H crowds only H, that bare metal atoms crowd only each other, that a co-reactant's own O, N, halogen, Si, B, Al or Zn species crowd only each other (but for O beside a halide or oxide precursor), and that all the rest crowd each other. In DFT's layers those groups do crowd each other. The assumption stands in for a real layer's defects and for reactions on top of it, so the groups' amounts can add up to more than a real face holds. One further run has a single group. Where a layer was calculated in two cells, and its lone fragment binds more strongly in the wider one than in the narrower, that gain is left out, as is any smaller repulsion."}, "checks_against_measurements": ["This model missed our pass mark against published processes (70% of each outcome right, and temperatures within 50 K, better than guessing their median and 75% in order). So did an earlier version, whose cases guided its changes. It ran at its own doses, on flat faces, and is fitted to no case, but wasn't built blind to any. Growth counted, self-limited or not, at any temperature that the paper tried, unless one foreign solid stayed favoured. The figures are rev-vdW-DF2's. Its new cases are too few for a pass. Of 6 processes that grew the metal, it grew it in 3, but all of those are just old cases with one more dose. In 6 that grew an oxide or a nitride, it grew no metal, but nothing else either. For 7 precursors, its temperatures of decomposition were a mean 219 K from the published ones (42% of the absolute temperature; +162 K with its sign), or 120 K (23%; +40 K) if their carbon can become graphite, against 85 K for guessing their median. Many of the published ones are only upper bounds, and one is disputed. On the old cases, which are no test of the changes, it grew the metal in 19 of the 24 that did (RPBE in 4, and rev-vdW-DF2 in 2 if every adsorbate crowds every other), and wrongly in 3 of the 11 that didn't. It was off by 78 K (16%; +58 K) in 18 lowest reported temperatures of growth, against 47 K for guessing, and by 267 K (50%; +255 K) in 8 of decomposition, or 126 K (24%; +37 K) with graphite, against 86 K. Temperatures outside 50 to 650 °C count as those ends, and without graphite 9 of the 15 precursors didn't decompose below 650 °C. Most of the processes that grew the metal burn the ligands of Ru, Rh or Ir, and none confirms the model's growth from a chloride, or of a silicide or an aluminide.", "Against the tabulated enthalpies of 26 whole reactions of 12 precursors (halides, carbonyls and RuO₄), for each molecule of precursor, the mean absolute error was 1.57 eV (47% of the mean size) in rev-vdW-DF2, 1.59 (47%) in r²SCAN+rVV10, 1.94 (57%) in optB88-vdW and 1.76 (52%) in RPBE. Every one was too far uphill in every method, so the methods' spread doesn't show this error. VASP repeated three of them in all but RPBE, and was a further 0.05 to 0.36 eV uphill (2% to 13% of the error). In rev-vdW-DF2, 93 differences between them of over 0.3 eV (5.1 on average) were 15% off, and 95% had the right sign. So rev-vdW-DF2 missed our pass mark (0.5 eV and 15%). For 3 that burn two precursors' ligands, the mean absolute error was 5.53 eV (8.9% of the mean size) in rev-vdW-DF2, 4.46 (7.1%) in r²SCAN+rVV10, 5.67 (9.1%) in optB88-vdW and 4.88 (7.8%) in RPBE. So rev-vdW-DF2 missed our pass mark (the same).", "Against 15 barriers of small molecules on Ru, Rh, Ir and NiAl, derived from measurements (three are those of functionals that match molecular beams, one of them RPBE), the mean absolute error was 0.41 eV (46% of the mean size) in rev-vdW-DF2, 0.50 (55%) in r²SCAN+rVV10, 0.35 (39%) in optB88-vdW and 0.16 (18%) in RPBE. On average rev-vdW-DF2 put the 7 from the gas 0.56 eV (77%) too low, the 5 splittings on the surface 0.29 eV (31%) too low and the 3 recombinations 0.28 eV (22%) too high. In rev-vdW-DF2, 29 differences between them of over 0.2 eV (0.87 on average) were 58% off, and 86% had the right sign. So rev-vdW-DF2 missed our pass mark (0.2 eV and 25%, with differences under 50% off and 85% right in sign). RPBE met it. Trends between faces are barely tested. No measured case had a halogen, a precursor or a large ligand, or was on Mo or a silicide.", "Against 9 binding energies of H, O and small molecules on Ru, Rh and Ir, derived from measurements, the mean absolute error was 0.33 eV (29% of the mean size) in rev-vdW-DF2, 0.49 (43%) in r²SCAN+rVV10, 0.33 (29%) in optB88-vdW and 0.29 (25%) in RPBE. In rev-vdW-DF2, all of them were too strong. RPBE's error is mostly that of NH₃ and two alkanes, which it binds too weakly or not at all. In rev-vdW-DF2, 7 differences between them of over 0.2 eV (0.61 on average) were 25% off, and 100% had the right sign. So rev-vdW-DF2 missed our pass mark (0.2 eV and 25%, with differences under 50% off and 85% right in sign). Trends between faces are barely tested. No measured case had a halogen, a precursor or a large ligand, or was on Mo or a compound."], "this_network": {"fragments": 96, "steps": {"with a saddle": 170, "with no saddle on their lowest proposed path": 2, "with an estimated top": 8, "dropped, since a fragment of theirs falls apart by itself": 1}, "layers": 13}, "how_steps_are_given": "Each functional's list is the reaction energy and the barrier (electronic, in eV), and log10 of the rate constant per second at 200, 300 and 400 °C. All are for the bare face, and count from reactants that lie apart, so crowding changes them. A rate is the constant times each reactant's coverage, and a landing's is for one site at its dose's pressure. The bonds and the prefactor are rev-vdW-DF2's, and the prefactor goes with the electronic barrier at 300 °C. The lists of fastest steps rank only scissions, chosen transfers and desorption, and not additions or most other reverse steps, which may be faster.", "cycle": {"simulation": "rev-vdW-DF2's at 375 °C", "outcome": "self-limited growth", "its last cycle's balance for each Mo atom, to two figures, without traces but with side reactions, which an endless supply of gas can make huge": "Mo(CH2CHCH2)Cp(CO)2(g) + 1.2e+07 O3(g) → Mo(s) + 10 CO2(g) + 4.1 H2(g) + 1.8e+07 O2(g) + 0.94 H2O(g)", "route": "One closed route along that cycle's net flows, for one unit of Mo. Others run beside it, so its net reaction needn't be the balance. On balance this route takes up no H2.", "net": {"reaction": "Mo(CH2CHCH2)Cp(CO)2(g) + 6 O3(g) → Mo(s) + 10 CO2(g) + 5 H2(g)", "electronic energy, and free energy at 200, 300 and 400 °C with each gas at 1 bar, in eV": {"rev-vdW-DF2": [-44.19, -49.46, -50.44, -51.42], "r²SCAN+rVV10": [-46.4, -51.67, -52.65, -53.62], "optB88-vdW": [-44.61, -49.88, -50.86, -51.84], "RPBE": [-44.9, -50.17, -51.15, -52.13]}, "agreement": "The functionals agree on the sign at 300 °C, where they differ by up to 2.21 eV, or 4% of its mean size.", "by_other_methods": {"about": "Enthalpy at 298 K, partly from measurement. The gases and the solid's free atoms are in each method, in Gaussians, with rev-vdW-DF2's vibrations. The atoms condense by their elements' measured enthalpies of sublimation (CRC Handbook, 2000), and a compound forms from its elements in rev-vdW-DF2. It has no spin–orbit coupling, whose lowering of a heavy atom would put deposition further downhill. No rate or simulation uses it. Against the tabulated enthalpies of 12 reductions of gaseous halides and oxides by H₂, the mean absolute error was 0.46 eV (20% of the mean size) in ωB97M-V, 0.55 (23%) in ωB97M(2) and 0.35 (15%) in CCSD(T). So ωB97M-V missed our pass mark (0.5 eV and 15%). On the 26 reactions by which the slabs' methods were checked, the mean absolute error was 0.72 eV (21% of the mean size) in ωB97M-V, 0.85 (25%) in ωB97M(2) and 0.32 (9.4%) in CCSD(T). On the 3 that burn ligands, the mean absolute error was 1.68 eV (2.7% of the mean size) in ωB97M-V, 1.68 (2.7%) in ωB97M(2) and 0.32 (2.1%) in CCSD(T) (on the 1 that gave a value). No scored case had Rh or Ir.", "enthalpy_at_25_°C_eV": {"CCSD(T)": -48.37, "ωB97M-V": -50.12, "ωB97M(2)": -49.48}}}, "doses": [{"dose": "Mo(CH2CHCH2)Cp(CO)2", "sum": "Mo(CH2CHCH2)Cp(CO)2(g) → MoCp(CO)2* + 5/2 H2(g) + 3/2 C2*", "steps": [{"step": "Mo(CH2CHCH2)Cp(CO)2(g) → Mo(CH2CHCH2)Cp(CO)2*", "rev-vdW-DF2": [-5.17, 0.0, 3.7, 3.7, 3.6], "r²SCAN+rVV10": [-5.74, 0.0, 3.7, 3.7, 3.6], "optB88-vdW": [-4.85, 0.0, 3.7, 3.7, 3.6], "RPBE": [-2.33, 0.0, 3.7, 3.7, 3.6]}, {"step": "Mo(CH2CHCH2)Cp(CO)2* → MoCp(CO)2* + CH2CHCH2*", "note": "Its top isn't a converged saddle, but is held where a learned potential's was.", "rev-vdW-DF2": [-1.34, 0.14, 11.3, 11.6, 11.8], "r²SCAN+rVV10": [-1.46, 0.15, 11.2, 11.5, 11.7], "optB88-vdW": [-1.33, 0.1, 11.7, 11.9, 12.1], "RPBE": [-1.49, 0.12, 11.5, 11.7, 11.9], "log10_prefactor": 12.8}, {"step": "CH2CHCH2* → CH2CHCH* + H*", "rev-vdW-DF2": [-0.37, 0.53, 9.2, 10.0, 10.6], "r²SCAN+rVV10": [-0.41, 0.58, 8.7, 9.6, 10.3], "optB88-vdW": [-0.37, 0.54, 9.1, 9.9, 10.5], "RPBE": [-0.35, 0.57, 8.9, 9.7, 10.4], "bonds_at_the_saddle": "C–H 1.76 Å", "log10_prefactor": 14.7}, {"step": "CH2CHCH* → CHCHCH* + H*", "rev-vdW-DF2": [-0.43, 0.39, 10.3, 10.8, 11.2], "r²SCAN+rVV10": [-0.51, 0.4, 10.2, 10.7, 11.1], "optB88-vdW": [-0.37, 0.41, 10.0, 10.6, 11.0], "RPBE": [-0.35, 0.4, 10.1, 10.7, 11.1], "bonds_at_the_saddle": "C–H 1.53 Å", "log10_prefactor": 14.2}, {"step": "CHCHCH* → C2H2* + CH*", "rev-vdW-DF2": [-1.16, 0.17, 11.2, 11.5, 11.7], "r²SCAN+rVV10": [-1.32, 0.15, 11.5, 11.8, 11.9], "optB88-vdW": [-1.18, 0.18, 11.1, 11.5, 11.7], "RPBE": [-1.22, 0.16, 11.4, 11.6, 11.9], "bonds_at_the_saddle": "C–C 1.84 Å", "log10_prefactor": 13.1}, {"step": "C2H2* → CHC* + H*", "rev-vdW-DF2": [-0.03, 1.07, 3.5, 5.3, 6.5], "r²SCAN+rVV10": [-0.08, 1.12, 3.0, 4.8, 6.1], "optB88-vdW": [-0.01, 1.1, 3.2, 5.0, 6.3], "RPBE": [0.01, 1.12, 3.0, 4.9, 6.2], "bonds_at_the_saddle": "C–H 1.69 Å", "log10_prefactor": 14.7}, {"step": "CHC* → C2* + H*", "rev-vdW-DF2": [-0.15, 1.0, 3.8, 5.5, 6.6], "r²SCAN+rVV10": [-0.21, 1.02, 3.6, 5.3, 6.5], "optB88-vdW": [-0.14, 1.05, 3.3, 5.1, 6.3], "RPBE": [-0.1, 1.05, 3.3, 5.0, 6.3], "bonds_at_the_saddle": "C–H 1.39 Å", "log10_prefactor": 14.3}, {"step": "CH* → C* + H*", "rev-vdW-DF2": [-0.01, 1.11, 2.3, 4.2, 5.5], "r²SCAN+rVV10": [-0.03, 1.18, 1.5, 3.5, 4.9], "optB88-vdW": [0.04, 1.17, 1.6, 3.6, 5.0], "RPBE": [0.16, 1.24, 0.9, 3.0, 4.5], "bonds_at_the_saddle": "C–H 1.53 Å", "log10_prefactor": 13.9}, {"step": "2 C* → C2*", "times": "1/2", "rev-vdW-DF2": [-0.13, 1.65, -4.3, -1.3, 0.9], "r²SCAN+rVV10": [-0.1, 1.72, -5.0, -1.9, 0.4], "optB88-vdW": [-0.21, 1.57, -3.5, -0.6, 1.4], "RPBE": [-0.35, 1.39, -1.5, 1.1, 2.8], "bonds_at_the_saddle": "C–C 2.06 Å", "log10_prefactor": 13.2}, {"step": "2 H* → H2*, with no saddle by assumption", "times": "5/2", "note": "Many starts of H2* fell apart as they relaxed on the learned potential PET-MAD, so the simulation lets it split and rejoin with no saddle, beside any path that has one. DFT didn't test that.", "reaction_energy_eV": {"rev-vdW-DF2": 1.01, "r²SCAN+rVV10": 1.13, "optB88-vdW": 0.99, "RPBE": 0.95}}, {"step": "H2* → H2(g)", "times": "5/2", "rev-vdW-DF2": [0.4, 0.4, 10.5, 11.1, 11.6], "r²SCAN+rVV10": [0.49, 0.49, 9.5, 10.3, 10.9], "optB88-vdW": [0.35, 0.35, 11.0, 11.6, 11.9], "RPBE": [0.21, 0.21, 12.6, 12.8, 13.0], "log10_prefactor": 14.7}]}, {"dose": "O3", "sum": "MoCp(CO)2* + 6 O3(g) + 3/2 C2* → Mo(s) + 10 CO2(g) + 5/2 H2(g)", "steps": [{"step": "MoCp(CO)2* → MoCp(CO)* + CO*", "rev-vdW-DF2": [0.77, 0.92, 3.3, 5.1, 6.3], "r²SCAN+rVV10": [0.76, 0.96, 2.9, 4.7, 5.9], "optB88-vdW": [0.88, 0.9, 3.5, 5.2, 6.4], "RPBE": [1.12, 1.12, 2.6, 4.5, 5.9], "bonds_at_the_saddle": "Mo–C 2.69 Å", "log10_prefactor": 13.1}, {"step": "MoCp(CO)* → Mo(CO)* + (Cp)*", "rev-vdW-DF2": [0.33, 0.97, 2.0, 3.9, 5.2], "r²SCAN+rVV10": [0.4, 1.03, 1.5, 3.4, 4.8], "optB88-vdW": [0.27, 0.94, 2.4, 4.2, 5.5], "RPBE": [0.15, 0.94, 2.5, 4.2, 5.5], "bonds_at_the_saddle": "Mo–C 3.12 Å", "log10_prefactor": 12.5}, {"step": "O3(g) → 3 O*", "times": "6", "note": "No minimum was found for O3*, whose pieces stand for it.", "rev-vdW-DF2": [-14.06, 0.0, 5.1, 5.0, 5.0], "r²SCAN+rVV10": [-15.0, 0.0, 5.1, 5.0, 5.0], "optB88-vdW": [-14.25, 0.0, 5.1, 5.0, 5.0], "RPBE": [-12.78, 0.0, 5.1, 5.0, 5.0]}, {"step": "(Cp)* + O* → cyclo[CH(O)CHCHCHCH]*", "rev-vdW-DF2": [1.64, 1.86, -7.0, -3.6, -1.1], "r²SCAN+rVV10": [1.73, 1.96, -8.1, -4.4, -1.9], "optB88-vdW": [1.65, 1.85, -6.9, -3.4, -1.0], "RPBE": [1.65, 1.93, -7.8, -4.2, -1.7], "bonds_at_the_saddle": "O–C 1.68 Å", "log10_prefactor": 12.8}, {"step": "cyclo[CH(O)CHCHCHCH]* → CHCHCHCHCHO*", "rev-vdW-DF2": [-0.45, 0.65, 7.0, 8.1, 8.8], "r²SCAN+rVV10": [-0.54, 0.61, 7.4, 8.4, 9.1], "optB88-vdW": [-0.4, 0.72, 6.2, 7.4, 8.2], "RPBE": [-0.37, 0.79, 5.5, 6.8, 7.8], "bonds_at_the_saddle": "C–C 1.94 Å", "log10_prefactor": 13.7}, {"step": "CHCHCHCHCHO* → CHCCHCHCHO* + H*", "rev-vdW-DF2": [-0.69, 0.35, 10.9, 11.4, 11.8], "r²SCAN+rVV10": [-0.77, 0.36, 10.8, 11.3, 11.7], "optB88-vdW": [-0.66, 0.38, 10.6, 11.1, 11.5], "RPBE": [-0.68, 0.35, 10.9, 11.4, 11.7], "bonds_at_the_saddle": "C–H 1.42 Å", "log10_prefactor": 14.5}, {"step": "CHCCHCHCHO* → CHCCHCHCO* + H*", "rev-vdW-DF2": [-0.62, 0.28, 11.3, 11.6, 11.9], "r²SCAN+rVV10": [-0.68, 0.28, 11.3, 11.6, 11.9], "optB88-vdW": [-0.62, 0.3, 11.1, 11.5, 11.8], "RPBE": [-0.61, 0.29, 11.2, 11.6, 11.8], "bonds_at_the_saddle": "C–H 1.55 Å", "log10_prefactor": 14.1}, {"step": "CHCCHCHCO* → CCHCHCO* + CH*", "rev-vdW-DF2": [-0.16, 0.82, 5.0, 6.4, 7.5], "r²SCAN+rVV10": [-0.27, 0.79, 5.3, 6.7, 7.7], "optB88-vdW": [-0.17, 0.82, 5.0, 6.5, 7.5], "RPBE": [-0.21, 0.81, 5.1, 6.6, 7.6], "bonds_at_the_saddle": "C–C 2.11 Å", "log10_prefactor": 13.7}, {"step": "CCHCHCO* → CCCHCO* + H*", "rev-vdW-DF2": [0.06, 1.09, 3.5, 5.2, 6.5], "r²SCAN+rVV10": [0.01, 1.12, 3.1, 4.9, 6.2], "optB88-vdW": [0.13, 1.18, 2.5, 4.4, 5.8], "RPBE": [0.1, 1.17, 2.6, 4.5, 5.8], "bonds_at_the_saddle": "C–H 1.53 Å", "log10_prefactor": 14.8}, {"step": "CCCHCO* → CHCO* + C2*", "rev-vdW-DF2": [-0.62, 0.77, 5.5, 6.8, 7.8], "r²SCAN+rVV10": [-0.71, 0.8, 5.1, 6.5, 7.5], "optB88-vdW": [-0.63, 0.81, 5.0, 6.5, 7.5], "RPBE": [-0.71, 0.75, 5.7, 7.0, 7.9], "bonds_at_the_saddle": "C–C 1.82 Å", "log10_prefactor": 13.6}, {"step": "CHCO* → CO* + CH*", "rev-vdW-DF2": [-0.22, 0.77, 5.6, 6.9, 7.9], "r²SCAN+rVV10": [-0.32, 0.77, 5.6, 7.0, 7.9], "optB88-vdW": [-0.26, 0.75, 5.8, 7.1, 8.1], "RPBE": [-0.28, 0.75, 5.8, 7.1, 8.1], "bonds_at_the_saddle": "C–C 1.89 Å", "log10_prefactor": 13.7}, {"step": "Mo(CO)* → Mo* + CO*", "rev-vdW-DF2": [0.2, 0.2, 11.1, 11.5, 11.8], "r²SCAN+rVV10": [0.17, 0.2, 10.9, 11.4, 11.7], "optB88-vdW": [0.16, 0.16, 11.9, 12.1, 12.3], "RPBE": [0.12, 0.12, 12.6, 12.9, 13.1], "bonds_at_the_saddle": "Mo–C 2.77 Å", "log10_prefactor": 13.3}, {"step": "C2* + O* → CCO*", "times": "5/2", "rev-vdW-DF2": [2.17, 2.7, -15.2, -10.2, -6.7], "r²SCAN+rVV10": [2.36, 2.87, -17.0, -11.7, -8.0], "optB88-vdW": [2.22, 2.74, -15.7, -10.6, -7.0], "RPBE": [1.98, 2.7, -15.2, -10.2, -6.7], "bonds_at_the_saddle": "C–O 1.58 Å", "log10_prefactor": 13.5}, {"step": "CCO* → CO* + C*", "times": "5/2", "rev-vdW-DF2": [-0.3, 0.84, 4.9, 6.4, 7.5], "r²SCAN+rVV10": [-0.37, 0.89, 4.4, 6.1, 7.2], "optB88-vdW": [-0.3, 0.79, 5.4, 6.9, 7.9], "RPBE": [-0.23, 0.64, 7.0, 8.2, 9.1], "bonds_at_the_saddle": "C–C 1.78 Å", "log10_prefactor": 13.9}, {"step": "CH* + O* → HCO*", "times": "2", "rev-vdW-DF2": [1.84, 2.14, -9.7, -5.7, -2.9], "r²SCAN+rVV10": [2.01, 2.3, -11.4, -7.1, -4.1], "optB88-vdW": [1.86, 2.13, -9.7, -5.7, -2.9], "RPBE": [1.83, 2.15, -9.9, -5.8, -3.0], "bonds_at_the_saddle": "C–O 1.76 Å", "log10_prefactor": 13.1}, {"step": "HCO* → CO* + H*", "times": "2", "rev-vdW-DF2": [-0.12, 0.67, 7.5, 8.6, 9.4], "r²SCAN+rVV10": [-0.16, 0.69, 7.3, 8.4, 9.2], "optB88-vdW": [-0.1, 0.7, 7.2, 8.3, 9.2], "RPBE": [-0.27, 0.53, 9.0, 9.8, 10.4], "bonds_at_the_saddle": "C–H 1.42 Å", "log10_prefactor": 14.5}, {"step": "C* + O* → CO*", "times": "5/2", "rev-vdW-DF2": [1.73, 2.56, -13.8, -9.0, -5.7], "r²SCAN+rVV10": [1.88, 2.79, -16.1, -11.0, -7.4], "optB88-vdW": [1.71, 2.54, -13.5, -8.8, -5.5], "RPBE": [1.4, 2.42, -12.3, -7.8, -4.7], "bonds_at_the_saddle": "C–O 1.88 Å", "log10_prefactor": 13.5}, {"step": "CO* + O* → CO2*", "times": "10", "rev-vdW-DF2": [1.47, 1.74, -5.9, -2.7, -0.4], "r²SCAN+rVV10": [1.56, 1.86, -7.2, -3.8, -1.3], "optB88-vdW": [1.51, 1.76, -6.1, -2.8, -0.5], "RPBE": [1.58, 1.77, -6.2, -2.9, -0.6], "bonds_at_the_saddle": "C–O 1.66 Å", "log10_prefactor": 12.6}, {"step": "CO2* → CO2(g)", "times": "10", "rev-vdW-DF2": [1.55, 1.55, 0.1, 3.0, 5.0], "r²SCAN+rVV10": [1.77, 1.77, -2.2, 1.0, 3.3], "optB88-vdW": [1.54, 1.54, 0.2, 3.1, 5.1], "RPBE": [0.58, 0.58, 10.5, 11.6, 12.3], "log10_prefactor": 16.7}, {"step": "2 H* → H2*, with no saddle by assumption", "times": "5/2", "values": "as above"}, {"step": "H2* → H2(g)", "times": "5/2", "values": "as above"}, {"step": "Mo* → Mo(s)", "reaction_energy_eV": {"rev-vdW-DF2": -1.12, "r²SCAN+rVV10": -1.18, "optB88-vdW": -1.03, "RPBE": -0.99}}]}]}, "competing_reactions": {"fastest_steps_of_each_reactant_and_ligand": {"Mo(CH2CHCH2)Cp(CO)2*": [{"step": "Mo(CH2CHCH2)Cp(CO)2* → MoCp(CO)2* + CH2CHCH2*", "values": "as above"}, {"step": "Mo(CH2CHCH2)Cp(CO)2* → Mo(CH2CHCH)Cp(CO)2* + H*", "rev-vdW-DF2": [-1.14, 0.46, 9.8, 10.5, 11.0], "r²SCAN+rVV10": [-1.17, 0.46, 9.8, 10.5, 10.9], "optB88-vdW": [-1.14, 0.51, 9.3, 10.1, 10.6], "RPBE": [-1.17, 0.54, 9.0, 9.8, 10.4], "bonds_at_the_saddle": "C–H 1.59 Å", "log10_prefactor": 14.5}, {"step": "Mo(CH2CHCH2)Cp(CO)2* → Mo(CH2CHCH2)Cp(CO)* + CO*", "rev-vdW-DF2": [-0.02, 0.38, 8.9, 9.7, 10.2], "r²SCAN+rVV10": [-0.06, 0.42, 8.5, 9.3, 9.9], "optB88-vdW": [-0.1, 0.35, 9.3, 9.9, 10.4], "RPBE": [-0.27, 0.4, 8.7, 9.5, 10.0], "bonds_at_the_saddle": "Mo–C 2.74 Å", "log10_prefactor": 13.0}, {"step": "Mo(CH2CHCH2)Cp(CO)2* → Mo(CH2CHCH2)Cp(CO)2(g)", "rev-vdW-DF2": [5.17, 5.17, -35.8, -26.0, -19.1], "r²SCAN+rVV10": [5.74, 5.74, -41.9, -31.0, -23.4], "optB88-vdW": [4.85, 4.85, -32.4, -23.2, -16.7], "RPBE": [2.33, 2.33, -5.5, -1.0, 2.2], "log10_prefactor": 19.5}], "H2*": [{"step": "H2* → 2 H*", "rev-vdW-DF2": [-1.01, 0.07, 12.9, 12.9, 13.0], "r²SCAN+rVV10": [-1.13, 0.05, 13.0, 13.1, 13.1], "optB88-vdW": [-0.99, 0.09, 12.7, 12.8, 12.8], "RPBE": [-0.95, 0.07, 12.9, 12.9, 12.9], "bonds_at_the_saddle": "H–H 1.02 Å", "log10_prefactor": 13.5}, {"step": "H2* → H2(g)", "values": "as above"}], "CH2CHCH2*": [{"step": "CH2CHCH2* → CH2CHCH* + H*", "values": "as above"}, {"step": "CH2CHCH2* + O* → CH2CHCH* + OH*", "rev-vdW-DF2": [0.74, 1.36, -0.3, 2.0, 3.7], "r²SCAN+rVV10": [0.76, 1.41, -0.9, 1.5, 3.3], "optB88-vdW": [0.75, 1.43, -1.1, 1.4, 3.2], "RPBE": [0.76, 1.41, -0.9, 1.6, 3.3], "bonds_at_the_saddle": "C–H 1.55 Å, H–O 1.22 Å", "log10_prefactor": 14.0}], "(Cp)*": [{"step": "(Cp)* → CHCHCHCHCH*", "rev-vdW-DF2": [-0.53, 0.63, 6.7, 7.8, 8.6], "r²SCAN+rVV10": [-0.61, 0.65, 6.6, 7.7, 8.5], "optB88-vdW": [-0.52, 0.66, 6.4, 7.6, 8.4], "RPBE": [-0.46, 0.69, 6.2, 7.4, 8.2], "bonds_at_the_saddle": "C–C 2.00 Å", "log10_prefactor": 13.4}, {"step": "(Cp)* → cyclo[CCHCHCHCH]* + H*", "rev-vdW-DF2": [-0.31, 0.75, 6.2, 7.3, 8.2], "r²SCAN+rVV10": [-0.41, 0.75, 6.2, 7.4, 8.2], "optB88-vdW": [-0.29, 0.8, 5.7, 6.9, 7.8], "RPBE": [-0.27, 0.78, 5.9, 7.1, 8.0], "bonds_at_the_saddle": "C–H 1.51 Å", "log10_prefactor": 14.0}, {"step": "(Cp)* + O* → cyclo[CCHCHCHCH]* + OH*", "rev-vdW-DF2": [0.81, 1.51, -2.2, 0.4, 2.3], "r²SCAN+rVV10": [0.76, 1.51, -2.2, 0.4, 2.3], "optB88-vdW": [0.82, 1.55, -2.6, 0.1, 2.0], "RPBE": [0.83, 1.5, -2.1, 0.5, 2.4], "bonds_at_the_saddle": "C–H 1.58 Å, H–O 1.16 Å", "log10_prefactor": 13.7}], "CO*": [{"step": "CO* → C* + O*", "rev-vdW-DF2": [-1.73, 0.83, 3.9, 5.4, 6.4], "r²SCAN+rVV10": [-1.88, 0.9, 3.1, 4.7, 5.8], "optB88-vdW": [-1.71, 0.82, 4.0, 5.4, 6.4], "RPBE": [-1.4, 1.03, 1.8, 3.6, 4.9], "bonds_at_the_saddle": "C–O 1.88 Å", "log10_prefactor": 12.7}, {"step": "CO* → CO(g)", "rev-vdW-DF2": [1.97, 1.97, -4.7, -1.1, 1.4], "r²SCAN+rVV10": [2.17, 2.17, -6.7, -2.8, -0.1], "optB88-vdW": [1.91, 1.91, -4.0, -0.5, 1.8], "RPBE": [1.45, 1.45, 0.9, 3.5, 5.3], "log10_prefactor": 16.2}]}, "the_precursor_alone": {"about": "One dose and purge of the precursor on the clean face at 400 °C, in rev-vdW-DF2's simulation.", "gases_given_off_less_taken_up_per_nm2": {"H2(g)": 4.1, "Mo(CH2CHCH2)Cp(CO)2(g)": -1.6}, "left_on_each_nm2": {"C2*": 2.4, "MoCp(CO)2*": 1.5, "C*": 0.51, "O*": 0.16}, "one_of_its_routes": "Mo(CH2CHCH2)Cp(CO)2(g) → MoCp(CO)2* + 5/2 H2(g) + 3/2 C2*", "steps": [{"step": "Mo(CH2CHCH2)Cp(CO)2(g) → Mo(CH2CHCH2)Cp(CO)2*", "values": "as above"}, {"step": "Mo(CH2CHCH2)Cp(CO)2* → MoCp(CO)2* + CH2CHCH2*", "values": "as above"}, {"step": "CH2CHCH2* → CH2CHCH* + H*", "values": "as above"}, {"step": "CH2CHCH* → CHCHCH* + H*", "values": "as above"}, {"step": "CHCHCH* → C2H2* + CH*", "values": "as above"}, {"step": "C2H2* → CHC* + H*", "values": "as above"}, {"step": "CHC* → C2* + H*", "values": "as above"}, {"step": "CH* → C* + H*", "values": "as above"}, {"step": "2 C* → C2*", "times": "1/2", "values": "as above"}, {"step": "2 H* → H2*, with no saddle by assumption", "times": "5/2", "values": "as above"}, {"step": "H2* → H2(g)", "times": "5/2", "values": "as above"}]}, "by_thermodynamics": {"about": "Each reactant's most favourable overall reaction by itself or with the film, whatever its rate, among the calculated solids and this network's gases, by rev-vdW-DF2's free energy at 300 °C.", "Mo(CH2CHCH2)Cp(CO)2": {"reaction": "20 Mo(s) + Mo(CH2CHCH2)Cp(CO)2(g) → 10 Mo2C(s) + MoO2(s) + 5 H2(g)", "electronic energy, and free energy at 200, 300 and 400 °C with each gas at 1 bar, in eV": {"rev-vdW-DF2": [-9.21, -12.23, -12.58, -12.96], "r²SCAN+rVV10": [-8.45, -11.48, -11.83, -12.21], "optB88-vdW": [-8.87, -11.89, -12.24, -12.62], "RPBE": [-5.31, -8.34, -8.69, -9.06]}, "agreement": "The functionals agree on the sign at 300 °C, where they differ by up to 3.89 eV, or 34% of its mean size."}, "O3": {"reaction": "3/2 Mo(s) + O3(g) → 3/2 MoO2(s)", "electronic energy, and free energy at 200, 300 and 400 °C with each gas at 1 bar, in eV": {"rev-vdW-DF2": [-10.72, -9.65, -9.43, -9.23], "r²SCAN+rVV10": [-11.53, -10.45, -10.24, -10.03], "optB88-vdW": [-11.21, -10.13, -9.92, -9.71], "RPBE": [-9.26, -8.18, -7.97, -7.76]}, "agreement": "The functionals agree on the sign at 300 °C, where they differ by up to 2.27 eV, or 24% of its mean size."}, "H2": "none"}, "decomposition_in_the_gas": {"method": "Single points in Gaussian bases in our DFT code, on PBE0-D3(BJ) structures, for the single steps that a search with the learned potential OrbMol-v2 found likeliest. Saddles have transition-state theory's rates, and bonds that break without one a ceiling, from rejoining at every collision. The rates are for 10 Pa of the vapour in 100 Pa of N2, and are forward ones alone, so less is lost where the products rejoin. Surfaces, chains and routes of several steps aren't counted, and can be far faster. Against 5 measured rates of silanes' and aluminium alkyls' eliminations at high pressure, the rates were off by a mean factor of 18.1 in ωB97M-V, 19.8 in PBE0-D3(BJ) and 86.0 in r²SCAN-D4. As free-energy barriers, in ωB97M-V, 8 differences between them of over 0.2 eV (0.68 on average) were 29% off, and 100% had the right sign. So ωB97M-V missed our pass mark (tenfold, with differences under 50% off and 85% right in sign). No transition metal's rate was checked, nor the slowing at low pressure. These rates aren't in the simulation.", "Mo(CH2CHCH2)Cp(CO)2": {"fastest_at_400_°C": "Mo(CH2CHCH2)Cp(CO)2 → Mo(CH2CHCH2)Cp(CO) + CO", "log10 of a ceiling on the calculated channels' forward rate per second at 200, 300 and 400 °C": {"ωB97M-V": [-2.1, 1.5, 4.0], "PBE0-D3(BJ)": [-6.0, -1.7, 1.3], "r²SCAN-D4": [-6.8, -2.4, 0.7], "ωB97M(2)": [-4.1, -0.2, 2.6], "CCSD(T)": [-3.4, 0.4, 3.1]}}, "O3": {"fastest_at_400_°C": "O3 → O2 + O", "log10 of a ceiling on the calculated channels' forward rate per second at 200, 300 and 400 °C": {"ωB97M-V": [0.5, 1.8, 2.7], "PBE0-D3(BJ)": [0.5, 1.8, 2.7], "r²SCAN-D4": [-1.4, 0.2, 1.4], "ωB97M(2)": [0.3, 1.6, 2.5], "CCSD(T)": [-1.6, 0.1, 1.3]}}, "H2": {"fastest_at_400_°C": "H2 → 2 H", "log10 of a ceiling on the calculated channels' forward rate per second at 200, 300 and 400 °C": {"ωB97M-V": [-39.8, -31.6, -25.8], "PBE0-D3(BJ)": [-38.0, -30.1, -24.5], "r²SCAN-D4": [-39.4, -31.3, -25.6], "ωB97M(2)": [-39.8, -31.6, -25.8], "CCSD(T)": [-40.2, -31.9, -26.1]}}}}, "simulated_growth": {"about": "Simulated every 25 °C. Growth is the metal's atoms a nm² in the last cycle, and counts from 0.15. It's unlimited, as in chemical vapour deposition, if it's over 30 or if a dose of the precursor by itself still deposits over a quarter as much after 200 to 1,900 s of it, on the shared steps, which lack any traps or routes that this cycle's add. That deposit may then still be changing, by tenfold or more. What one reactant deposits otherwise is named at about that share, and etching is a net loss of the metal. Such rates assume an endless supply of gas. Self-limited growth needn't be saturated, since the cycle may clear the residues that stop a reactant by itself. A window is where growth is self-limited, the metal's share of the deposit is within 9 at.% of the film's, the precursor doesn't go on depositing with its residues, and no foreign solid is named. One is named only if it's favoured at the end of every dose (in unlimited growth, of the precursor's), among the elements and the incomplete set of compounds, nearly all binary, that were calculated. The face also has to hold over one atom a nm² of each of its foreign elements, even if only in whole ligands, so a solid may be favoured within a window too. Of several, the one that gains most for each of its atoms is named, though another may be more stable. All four functionals put every checked deposition from a halide, a carbonyl or RuO4 too far uphill, by about half of its enthalpy's mean size, so a lack of growth, or etching, may be false even where they agree.", "doubt": "As the precursor lands, a ligand already lets go of much of its hold on the metal, so its binding includes that, and its first barriers aren't those of the whole molecule. Whether a search finds such a form is partly chance, and can make similar precursors' binding differ by over 2 eV. The precursor's carbon has no sink in the model's main runs, so any that stays shuts the face, and limits the growth by assumption. A lack of deposition by the precursor alone, or a window's upper end, is therefore no sign that it's stable. In the other limit, if its carbon can also become graphite with no barrier, which may be too easy, the precursor alone first goes on depositing at 525 °C in rev-vdW-DF2. Only bare C atoms and chains become graphite, so any other fragments can jam the face, and delay that by over 100 K. Near or below the simulated amounts of O*, DFT's layers rebuild the face or react, so their saturation is unsure, and a real face may go on reacting. Whether rev-vdW-DF2 has a window rests on which adsorbates are assumed to crowd each other.", "rev-vdW-DF2": {"outcomes": {"50 to 175 °C": "no growth of Mo, with solid MoO2 favoured", "200 to 300 °C": "self-limited growth, with solid MoO2 favoured", "325 to 650 °C": "self-limited growth"}, "°C": [100, 150, 200, 250, 300, 350, 400], "Mo in a cycle": [0, 0, 1.5, 1.4, 1.3, 1.2, 1.2], "Mo from the precursor alone, with no sink for its carbon": [0, 0, 0, 0, 0, 0, 0], "Mo from the precursor alone, if its residues can form solids, and its carbon graphite, with no barrier": [0, 0, 0, 0, 0, 0, 0], "still_changing_in_the_last_cycle": "100 °C", "earlier_cycles_that_did_grow_where_the_last_doesn't,_if_ten_or_more": {"100 °C": 78, "125 °C": 24, "150 °C": 17, "175 °C": 14}, "C left in broken ligands by its first dose": [4.9, 4.8, 4.7, 4.7, 4.8, 4.8, 5.2], "at_175_°C_where_the_cycles_give_no_growth": {"left_on_each_nm2": {"O*": 16, "H*": 2.8, "MoO(Cp)*": 2.4, "MoCp(CO)2*": 0.082}, "most_limiting_step": "The face is still slowly filling with C and O, of which the doses remove less than they bring."}}, "r²SCAN+rVV10": {"outcomes": {"50 to 125 °C": "no growth of Mo, with solid MoO2 favoured", "150 °C": "self-limited growth, with solid MoO2 favoured", "175 to 200 °C": "no growth of Mo, with solid MoO2 favoured", "225 to 375 °C": "self-limited growth, with solid MoO2 favoured", "400 to 650 °C": "self-limited growth"}, "°C": [100, 150, 200, 250, 300, 350, 400], "Mo in a cycle": [0, 0.54, 0, 1.5, 1.4, 1.3, 1.3], "Mo from the precursor alone, with no sink for its carbon": [0, 0, 0, 0, 0, 0, 0], "Mo from the precursor alone, if its residues can form solids, and its carbon graphite, with no barrier": [0, 0, 0, 0, 0, 0, 0], "still_changing_in_the_last_cycle": "200 °C", "earlier_cycles_that_did_grow_where_the_last_doesn't,_if_ten_or_more": {"175 °C": 46, "200 °C": 84}, "C left in broken ligands by its first dose": [4.9, 4.8, 4.7, 4.7, 4.7, 4.8, 4.9], "at_125_°C_where_the_cycles_give_no_growth": {"left_on_each_nm2": {"O*": 16, "H*": 14, "MoCp(CO)2*": 2.4}}}, "optB88-vdW": {"outcomes": {"50 to 200 °C": "no growth of Mo, with solid MoO2 favoured", "225 to 325 °C": "self-limited growth, with solid MoO2 favoured", "350 to 650 °C": "self-limited growth"}, "°C": [100, 150, 200, 250, 300, 350, 400], "Mo in a cycle": [0, 0, 0, 1.3, 1.2, 1.1, 1.1], "Mo from the precursor alone, with no sink for its carbon": [0, 0, 0, 0, 0, 0, 0], "Mo from the precursor alone, if its residues can form solids, and its carbon graphite, with no barrier": [0, 0, 0, 0, 0, 0, 0], "C left in broken ligands by its first dose": [4.9, 4.7, 4.7, 4.7, 4.8, 4.9, 5.4], "at_200_°C_where_the_cycles_give_no_growth": {"left_on_each_nm2": {"O*": 16, "MoO(Cp)*": 2.3, "H*": 0.16, "MoCp(CO)2*": 0.12}, "most_limiting_step": "The face is still slowly filling with C and O, of which the doses remove less than they bring."}}, "RPBE": {"outcomes": {"50 to 225 °C": "no growth of Mo, with solid Mo4O11 favoured", "250 °C": "self-limited growth, with solid Mo4O11 favoured", "275 to 650 °C": "self-limited growth"}, "°C": [100, 150, 200, 250, 300, 350, 400], "Mo in a cycle": [0, 0, 0, 0.34, 1.1, 1.1, 1.4], "Mo from the precursor alone, with no sink for its carbon": [0, 0, 0, 0, 0, 0, 0], "Mo from the precursor alone, if its residues can form solids, and its carbon graphite, with no barrier": [0, 0, 0, 0, 0, 2.4, 21], "C left in broken ligands by its first dose": [4.5, 4.5, 4.5, 4.5, 4.6, 5.3, 8.5], "at_225_°C_where_the_cycles_give_no_growth": {"left_on_each_nm2": {"O*": 14, "MoO(Cp)*": 2.4}, "most_limiting_step": "C* + O* → CO*, in the dose and purge of O3. Its barrier on the bare face is 2.42 eV. Made ten times faster both ways, it raises the growth a few cycles later from 0.023 to 0.13, the most of 45 tried that pile up no residue. Over the last 20 of 200 more cycles the mean growth is 0.16 with that haste, and 0.023 without."}}, "rev-vdW-DF2, if every adsorbate crowds every other": {"50 to 75 °C": "no growth of Mo, with solid MoO2 favoured", "100 to 300 °C": "no growth of Mo, with solid C favoured", "325 to 650 °C": "no growth of Mo, with solid MoO2 favoured"}}, "one_simulated_cycle": {"about": "Cycle 12 of rev-vdW-DF2's simulation at 375 °C, on each nm². Only the largest amounts are given.", "doses": [{"dose": "Mo(CH2CHCH2)Cp(CO)2", "gases_given_off_less_taken_up": {"H2(g)": 3.1, "Mo(CH2CHCH2)Cp(CO)2(g)": -1.2, "CO(g)": 0.013}, "left_after_its_purge": {"O*": 14, "C2*": 3.1, "MoCp(CO)2*": 1.2, "C*": 0.53}}, {"dose": "O3", "gases_given_off_less_taken_up": {"O2(g)": 22000000, "O3(g)": -15000000, "CO2(g)": 12, "H2(g)": 1.4}, "left_after_its_purge": {"O*": 16, "MoO(Cp)*": 0.68}}, {"dose": "H2", "gases_given_off_less_taken_up": {"H2O(g)": 1.2, "H2(g)": 0.54, "CO2(g)": 0.36, "CO(g)": 0.01}, "left_after_its_purge": {"O*": 14, "C*": 1.6, "C2*": 0.72}}]}, "simulated_window_up_to_400_°C": {"rev-vdW-DF2": "325 to 400 °C", "r²SCAN+rVV10": "400 °C", "optB88-vdW": "350 to 400 °C", "RPBE": "275 to 400 °C", "agreement": "All have one, and share 400 °C.", "rev-vdW-DF2, if every adsorbate crowds every other": "none", "what the precursor's own deposition leaves of each window if its carbon can also become graphite with no barrier": {"rev-vdW-DF2": "325 to 400 °C", "r²SCAN+rVV10": "400 °C", "optB88-vdW": "350 to 400 °C", "RPBE": "275 to 300 °C"}, "caveat": "Within rev-vdW-DF2's window, a long dose of the precursor by itself favours solid C. It might go on decomposing on that solid, which the model can't show, so a real window may end far lower.", "solids_within_a_cycle": "At 375 °C rev-vdW-DF2 favours solid C after Mo(CH2CHCH2)Cp(CO)2, by 0.68 eV an atom; and MoO2 after O3, by 1.67 eV an atom; and Mo2C after H2, by 0.07 eV an atom. The model keeps such atoms on top, for another dose to remove, so a real film may be less pure, or that solid.", "self-limited growth, without the window's other conditions": {"rev-vdW-DF2": "200 to 400 °C", "r²SCAN+rVV10": "150 and 225 to 400 °C", "optB88-vdW": "225 to 400 °C", "RPBE": "250 to 400 °C"}}}